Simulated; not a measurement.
{"formula": "NaTl2InI6", "space_group": "R3", "property": "electric field gradients and quadrupole couplings", "method": {"name": "r²SCAN+rVV10", "program": "dft", "known_error": "In our tests on 74 crystals, 83 quadrupole couplings of various elements lay typically 10% from the measured ones, and within 25% four times in five, though small ones can be far off."}, "notes": ["The gradients are for atoms at rest. Vzz is the tensor's principal value of largest size. A coupling is the size of eQVzz/h, for the isotope's tabulated quadrupole moment Q (Stone, IAEA, INDC(NDS)-0833, 2021). A site's number counts its element's sites in the structure's order.", "Spin–orbit coupling is left out, which can move the gradients at and beside Tl, In and I. In our tests it moved some heavy elements' by next to nothing, and Bi's in Bi₂Se₃ by over half.", "We haven't compared a gradient at Tl1 and Tl2 with measurement, so the known error doesn't cover it.", "The remaining notes are on the crystal's structure and ground state.", "Without spin–orbit coupling, the gap in r²SCAN+rVV10 of a halide of Tl or Pb is typically about 10% too narrow.", "With spin–orbit coupling a gap in r²SCAN+rVV10 is usually too narrow, so it needn't be nearer the real one than the gap without."], "structure": {"cell": {"a": 8.369, "c": 19.689}, "sites": [["Na", "3a", 0, 0, 0], ["Tl", "3a", 0, 0, 0.2171], ["Tl", "3a", 0, 0, 0.7296], ["In", "3a", 0, 0, 0.5064], ["I", "9b", 0.0274, 0.6118, 0.2609], ["I", "9b", 0.0849, 0.348, 0.091]], "relaxed_in": "r²SCAN+rVV10", "starting_structure": "a calculated one from the Alexandria database"}, "values": {"sites": {"Na": {"Vzz_1e21_V_per_m2": 0.2, "asymmetry": 0.0, "isotope": "23Na", "quadrupole_coupling_size_MHz": 0.506, "highest_NQR_line_MHz": 0.253}, "Tl1": {"Vzz_1e21_V_per_m2": 5.97, "asymmetry": 0.0}, "Tl2": {"Vzz_1e21_V_per_m2": 5.27, "asymmetry": 0.0}, "In": {"Vzz_1e21_V_per_m2": 0.37, "asymmetry": 0.0, "isotope": "115In", "quadrupole_coupling_size_MHz": 6.97, "highest_NQR_line_MHz": 1.16}, "I1": {"Vzz_1e21_V_per_m2": 33.3, "asymmetry": 0.2, "Vzz_axis": "towards a neighbouring In", "isotope": "127I", "quadrupole_coupling_size_MHz": 553, "highest_NQR_line_MHz": 165}, "I2": {"Vzz_1e21_V_per_m2": 37.0, "asymmetry": 0.18, "Vzz_axis": "towards a neighbouring In", "isotope": "127I", "quadrupole_coupling_size_MHz": 616, "highest_NQR_line_MHz": 184}}}, "ground_state": {"method": "r²SCAN+rVV10", "program": "dft", "energy_above_hull_meV_per_atom": 52, "magnetic_order": "none"}, "notes_on_the_results": {"notes": ["By Löwdin's projections, I1's p orbital along the axis of Vzz holds 1.62 electrons, and the two across it 1.85 each on average; I2's p orbital along the axis of Vzz holds 1.60 electrons, and the two across it 1.85 each on average. These counts move charge from anions to cations, so they compare only between sites with like neighbours, and to about 0.03 electron. In our tests such counts followed large changes of a gradient, but not always those of about 10%."]}, "run_times": {"this_property": ["r²SCAN+rVV10 single point with electric field gradients (10 atoms, 98 k-points): 38 s on 4 vCPUs (Intel Xeon).", "r²SCAN+rVV10 single point (10 atoms, 98 k-points): 78 s on 4 vCPUs (Intel Xeon).", "Together these used 7.7 vCPU-minutes."]}}